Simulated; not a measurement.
{"material": "amorphous Hf₅₅La₃₉Zr₆ oxide", "family": "amorphous high-κ oxides", "design": {"base": "Hf", "second": "Zr", "second_percent": 6, "third": "La", "third_percent": 39, "fourth": null, "fourth_percent": 0, "nitrogen": 0}, "nominal_atomic_percent": {"Hf": 19.61, "La": 13.9, "O": 64.35, "Zr": 2.14}, "method": "One cell of this glass, which learned potentials quenched from the melt and DFT then relaxed. One cell's values scatter about the glass's. Springs kept the hot anions from pairing. So fast a quench leaves more disorder than a real glass has, and the composition may really crystallise or unmix. VASP then calculated the cells in r²SCAN+rVV10 at one k-point, without spin. A cell counts as relaxed if no force is over 0.15 eV/Å. A learned potential proposes how the ions follow a strain or a field, and directions in which it slides are pinned. That can leave one cell's modulus a fifth too high. The moduli are Voigt's averages, an upper bound. Neighbours are counted within 1.32 times the cation's usual distance to its three nearest anions, and their means are over the cations. The mean bond length averages each kind of bond's median. The formation energy is from the elements' crystals and molecules, whose runs had their own cutoff and k-meshes, with no correction. The electrons' responses are plain r²SCAN's. The spectrum is of independent electrons on a finer mesh, with the empty bands raised by HSE06's shift. Tauc's line is fitted where α is 30,000 to 200,000 per cm, and no gap is given where it ends well below the cells' lowest transitions. The index is at 633 nm, from ε∞ in a finite field, with that spectrum's dispersion.", "check_against_measurements": {"summary": "Against measurements on dense films and bulk glasses of oxides and oxynitrides, this method's mean error, and its root-mean-square error in a change, were: density 1% low and 5% (45 cases); Young's modulus 18% low and 21% (29 cases); index 1% high and 3% (34 cases); dielectric constant κ 3% low and 37% (76 cases); Tauc gap 13% low and 23% (31 cases, and 1 with no value). Over amorphous materials of all sorts, they were 1% high and 2% for 50 bond lengths, and 1% high and 13% for 53 coordination numbers. No formation energy or thermal conductivity was compared.", "properties": {"density": {"bar": "met", "least_change_taken_as_resolved": "12%"}, "Young's modulus": {"bar": "missed, with an error in a change of 21% (23% among films), against a bar of 11% and 64% for predicting no change", "least_change_taken_as_resolved": "26%"}, "refractive index": {"bar": "missed, with an error in a change of 4.1% among films, against a bar of 3.5% and 19% for predicting no change", "least_change_taken_as_resolved": "7%"}, "dielectric constant κ": {"bar": "missed, with an error in a change of 37% (45% among films), against a bar of 15% and 90% for predicting no change", "least_change_taken_as_resolved": "57%"}, "Tauc gap": {"bar": "missed, with an error in a change of 23%, against a bar of 9% and 39% for predicting no change", "least_change_taken_as_resolved": "26%"}, "mean bond length": {"bar": "missed, with an error in a change of 2.7% among films, against a bar of 2% and 22% for predicting no change", "least_change_taken_as_resolved": "4%"}, "mean coordination number": {"bar": "missed, with an error in a change of 13% (15% among films), against a bar of 10% and 69% for predicting no change", "least_change_taken_as_resolved": "17%"}}}, "known_limit": "In the comparison with measurements, five of nine films with much La or Zr had a calculated κ of 1.6 to 1.8 times the measured one, though two of LaLuO₃ had a third too little. So a rise in κ that comes from adding either may not be real.", "atoms_in_the_cell": {"Hf": 20, "La": 14, "O": 65, "Zr": 2}, "density_g_per_cm3": 7.623, "youngs_modulus_gpa": 105.686, "mean_coordination": 6.306, "mean_bond_length_angstrom": 2.262, "formation_energy_ev_per_atom": -3.739, "static_dielectric_constant": 19.828, "refractive_index": 2.048, "tauc_gap_ev": 5.339, "bulk_modulus_gpa": 107.843, "shear_modulus_gpa": 39.533, "electronic_dielectric_constant": 4.074, "hse06_gap_between_levels_at_gamma_ev": 5.168, "failures": [], "structure_from_the_learned_potential": {"cubic_cell_side_angstrom": 11.362, "positions_angstrom": {"Hf": [[7.658, 3.344, 6.719], [8.108, 9.274, 10.142], [7.887, 6.392, 0.935], [9.365, 6.282, 4.5], [4.839, 0.579, 5.188], [6.288, 5.502, 4.26], [2.557, 3.696, 11.286], [3.622, 0.981, 10.514], [9.9, 3.252, 4.328], [5.366, 2.809, 2.193], [3.291, 6.969, 5.958], [8.471, 3.234, 1.688], [11.029, 8.006, 7.935], [0.828, 1.605, 8.925], [4.823, 9.503, 11.304], [1.618, 1.259, 5.098], [9.014, 0.997, 9.906], [5.81, 0.289, 8.077], [2.96, 3.791, 3.863], [5.364, 6.849, 9.119]], "La": [[6.406, 3.713, 10.341], [10.096, 9.151, 1.712], [2.481, 9.911, 2.597], [7.734, 8.784, 6.703], [2.572, 10.024, 7.908], [0.489, 5.74, 2.103], [10.206, 4.315, 9.716], [6.153, 8.76, 3.414], [0.162, 1.508, 1.49], [8.005, 0.302, 3.957], [4.287, 6.306, 1.269], [1.954, 6.678, 9.966], [4.145, 3.41, 7.553], [0.765, 4.867, 6.546]], "O": [[6.071, 1.839, 6.673], [4.155, 7.747, 7.647], [3.963, 0.413, 7.07], [2.629, 8.686, 4.92], [9.514, 1.718, 2.934], [11.019, 5.034, 4.353], [6.622, 4.183, 1.321], [6.721, 9.508, 0.245], [10.434, 3.758, 2.147], [2.399, 5.543, 4.592], [8.499, 2.137, 5.435], [2.95, 5.366, 7.305], [10.153, 7.646, 5.803], [2.641, 2.668, 9.408], [2.561, 2.985, 5.76], [0.409, 10.863, 4.676], [5.208, 1.848, 9.3], [4.542, 2.575, 0.388], [0.26, 3.361, 8.174], [1.043, 8.604, 9.214], [4.619, 10.642, 9.535], [0.849, 4.702, 11.034], [9.154, 4.628, 6.06], [4.934, 6.939, 4.754], [2.032, 0.087, 9.621], [6.379, 6.313, 10.931], [7.565, 11.106, 9.022], [9.274, 8.733, 8.5], [4.406, 8.637, 1.795], [5.726, 10.998, 3.705], [7.547, 7.025, 4.974], [8.206, 4.505, 3.605], [2.594, 4.36, 1.867], [4.461, 2.241, 3.951], [0.556, 10.629, 1.695], [1.53, 2.376, 3.397], [8.978, 10.533, 5.868], [9.341, 10.695, 10.984], [6.714, 8.268, 8.872], [11.177, 6.11, 8.592], [8.84, 4.81, 0.236], [6.131, 4.353, 5.838], [10.817, 1.974, 10.467], [8.325, 9.567, 3.05], [8.227, 2.175, 11.342], [4.113, 7.829, 10.454], [2.004, 7.028, 0.892], [0.205, 9.741, 6.941], [3.059, 0.003, 4.482], [5.889, 5.01, 8.464], [2.1, 1.803, 0.389], [11.063, 2.028, 5.449], [1.278, 0.756, 7.093], [6.124, 10.496, 6.343], [8.221, 2.893, 8.652], [7.024, 1.916, 2.488], [10.311, 0.691, 8.342], [4.804, 4.592, 3.152], [3.794, 11.029, 0.711], [9.441, 6.757, 2.509], [1.26, 7.355, 6.579], [8.926, 7.831, 11.342], [0.37, 8.16, 3.201], [3.829, 5.102, 10.535], [6.506, 6.69, 2.394]], "Zr": [[10.572, 0.131, 6.44], [0.604, 8.754, 5.079]]}}, "structure_relaxed_by_dft": {"cubic_cell_side_angstrom": 11.364, "positions_angstrom": {"Hf": [[7.665, 3.328, 6.716], [8.109, 9.276, 10.133], [7.896, 6.398, 0.948], [9.365, 6.28, 4.507], [4.841, 0.585, 5.194], [6.287, 5.504, 4.273], [2.573, 3.691, 11.279], [3.64, 0.979, 10.506], [9.916, 3.251, 4.319], [5.365, 2.81, 2.183], [3.267, 6.969, 5.962], [8.461, 3.237, 1.692], [11.029, 7.997, 7.924], [0.832, 1.581, 8.935], [4.815, 9.504, 11.312], [1.622, 1.26, 5.099], [9.01, 0.994, 9.909], [5.814, 0.279, 8.081], [2.971, 3.791, 3.862], [5.363, 6.852, 9.126]], "La": [[6.429, 3.724, 10.343], [10.085, 9.159, 1.706], [2.461, 9.899, 2.586], [7.749, 8.791, 6.7], [2.583, 10.015, 7.888], [0.512, 5.749, 2.111], [10.234, 4.301, 9.742], [6.124, 8.759, 3.438], [0.16, 1.52, 1.481], [8.013, 0.304, 3.957], [4.308, 6.303, 1.268], [1.959, 6.685, 9.962], [4.147, 3.413, 7.552], [0.755, 4.846, 6.544]], "O": [[6.104, 1.82, 6.658], [4.098, 7.747, 7.679], [3.963, 0.447, 7.076], [2.619, 8.712, 4.96], [9.512, 1.724, 2.929], [11.018, 5.041, 4.349], [6.604, 4.19, 1.323], [6.712, 9.501, 0.222], [10.43, 3.76, 2.134], [2.41, 5.547, 4.588], [8.533, 2.128, 5.441], [2.933, 5.362, 7.309], [10.141, 7.649, 5.806], [2.659, 2.656, 9.407], [2.568, 2.988, 5.757], [0.407, 10.884, 4.679], [5.229, 1.851, 9.29], [4.542, 2.582, 0.375], [0.285, 3.348, 8.19], [1.055, 8.601, 9.188], [4.636, 10.641, 9.535], [0.863, 4.709, 11.048], [9.152, 4.63, 6.039], [4.927, 6.936, 4.779], [2.05, 0.076, 9.614], [6.374, 6.319, 10.934], [7.573, 11.1, 9.011], [9.271, 8.7, 8.511], [4.401, 8.637, 1.804], [5.751, 11.01, 3.715], [7.546, 7.019, 4.987], [8.195, 4.504, 3.595], [2.614, 4.36, 1.859], [4.47, 2.244, 3.952], [0.535, 10.641, 1.694], [1.523, 2.382, 3.396], [8.971, 10.557, 5.886], [9.338, 10.691, 10.983], [6.715, 8.259, 8.856], [11.176, 6.107, 8.598], [8.811, 4.802, 0.225], [6.135, 4.336, 5.838], [10.818, 1.97, 10.471], [8.307, 9.56, 3.057], [8.218, 2.17, 11.344], [4.112, 7.828, 10.463], [2.006, 7.054, 0.904], [0.182, 9.748, 6.939], [3.068, 0.007, 4.471], [5.876, 5.012, 8.457], [2.096, 1.798, 0.371], [11.086, 2.061, 5.461], [1.274, 0.751, 7.094], [6.088, 10.462, 6.358], [8.237, 2.902, 8.656], [7.02, 1.92, 2.489], [10.313, 0.688, 8.351], [4.812, 4.593, 3.169], [3.805, 11.043, 0.718], [9.442, 6.744, 2.5], [1.234, 7.342, 6.561], [8.919, 7.839, 11.347], [0.373, 8.171, 3.2], [3.834, 5.104, 10.522], [6.506, 6.687, 2.404]], "Zr": [[10.568, 0.166, 6.442], [0.589, 8.773, 5.084]]}}, "run_times": ["melt and quench on the learned potential PET-MAD-S 1.6 (with VASP's single points, to correct its pressure), 6 runs (98 to 101 atoms): 5,364 to 8,869 s each on 4 vCPUs (AMD EPYC, Intel Xeon).", "r²SCAN+rVV10 relaxation in VASP, 6 runs (98 to 101 atoms): 555 to 10,649 s each on 16 vCPUs (AMD EPYC, Intel Xeon).", "r²SCAN response to a field in VASP, 4 runs (98 to 101 atoms): 1,913 to 5,750 s each on 16 vCPUs (AMD EPYC, Intel Xeon).", "r²SCAN+rVV10 force constants in VASP, 4 runs (98 to 101 atoms): 1,807 to 2,393 s each on 16 vCPUs (AMD EPYC, Intel Xeon).", "r²SCAN+rVV10 elastic constants in VASP, 6 runs (98 to 101 atoms): 1,647 to 3,402 s each on 16 vCPUs (AMD EPYC, Intel Xeon).", "HSE06 levels in VASP, 4 runs (98 to 101 atoms): 368 to 1,239 s each on 16 vCPUs (AMD EPYC, Intel Xeon).", "r²SCAN optical spectrum in VASP, 4 runs (98 to 101 atoms): 1,174 to 1,324 s each on 16 vCPUs (AMD EPYC, Intel Xeon)."]}